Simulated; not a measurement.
{"formula": "SrReO4F", "space_group": "C2/m", "property": "effective masses", "method": {"name": "r²SCAN without spin–orbit coupling or phonons, as the bare bands' conductivity masses, averaged over each edge's carriers at 300 K", "program": "The DFT code and BoltzTraP2 26.3.1", "known_error": "We have no test on bands as narrow as its holes', whose masses depend strongly on the functional, and whose real carriers often hop as small polarons, while in our tests the electrons' masses of 12 semiconductors were 8% off HSE06's."}, "notes": ["A carrier's mass is the harmonic mean over directions.", "The distance to the next band is the least at one k-point, among the states within 0.1 eV of the edge.", "A density-of-states mass gives the effective density of states at 300 K, and can lie under the conductivity mass where a band isn't parabolic.", "Values are capped at 50 mₑ. A heavier mass is only rough, and the interpolation's noise can make it far too light.", "Coordinates of k are in the reciprocal axes of the conventional cell.", "The remaining notes are on the crystal's structure and ground state.", "The gap in r²SCAN is typically 20 to 30% too narrow, by our tests."], "structure": {"cell": {"a": 9.921, "b": 7.909, "c": 7.313, "beta": 106.51}, "sites": [["Sr", "4i", 0.191, 0, 0.1184], ["Re", "4i", 0.3525, 0, 0.7336], ["O", "4i", 0.2757, 0, 0.4914], ["O", "4i", 0.4673, 0, 0.2209], ["O", "8j", 0.1973, 0.3234, 0.1612], ["F", "4i", 0.0258, 0, 0.8217]], "relaxed_in": "r²SCAN", "starting_structure": "a calculated one from the Alexandria database"}, "values": {"electron_mass_mₑ": 2.9, "electron_masses_by_direction_mₑ": {"at 14° from [10−1]": 2.6, "along b": 3.0, "at 4° from [101]": 3.0}, "electron_density_of_states_mass_mₑ": 2.6, "effective_density_of_conduction_states_at_300_K_per_cm3": 1.1e+20, "conduction_bottom_at": "zone-boundary point k = (0, 0, 0.5)", "distance_to_the_next_conduction_band_eV": 0.1, "hole_mass_mₑ": "over 50", "hole_masses_by_direction_mₑ": {"at 4° from c": 34, "at 4° from the normal to the bc plane": "over 50", "along b": "over 50"}, "hole_density_of_states_mass_mₑ": 26, "effective_density_of_valence_states_at_300_K_per_cm3": 3.3e+21, "valence_top_at": "zone-boundary point k = (0.5, 0.5, 0)", "distance_to_the_next_valence_band_eV": 0.09}, "ground_state": {"method": "r²SCAN", "program": "dft", "energy_above_hull_meV_per_atom": 81, "magnetic_order": "none"}, "notes_on_the_results": {"notes": ["Holes, whose edge lies at the zone-boundary point k = (0.5, 0.5, 0): 34.5 mₑ at 4° from c, 170 at 4° from the normal to the bc plane and 710 along b, with a harmonic mean of 82. Their density-of-states mass, with all bands and valleys, is 26.1 mₑ. At the edge's own wavevector, the next band lies 0.18 eV lower. Among the states within 0.1 eV of the edge, that vertical distance falls to about 0.09 eV."]}, "run_times": {"this_property": ["r²SCAN single point with band energies, 4 runs (14 atoms, 45 k-points): from 4 s (bands at 57 k-points) to 23 s (bands at 247 k-points) on 16 vCPUs, summing to 52 s.", "r²SCAN single point with band energies (14 atoms, 45 k-points, bands at 5 k-points): 13 s on 4 vCPUs (Intel Xeon).", "BoltzTraP2, band interpolation and Boltzmann transport (14 atoms, 9 bands, 269 irreducible k-points): 5 s on 4 vCPUs (AMD EPYC).", "Together these used 15 vCPU-minutes."]}}